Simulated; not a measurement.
{"formula": "InOBr", "space_group": "Pmmn", "property": "dielectric response", "method": {"name": "r²SCAN perturbation theory for the field, and r²SCAN+rVV10 finite displacements for the vibrations, at 0 K", "program": "dft", "known_error": "In our tests against measurements, in r²SCAN, electronic permittivities of main-group and closed-shell compounds were typically 4% too high (65 crystals), and static ones under 20 were 4% off (85, mostly measured at room temperature)."}, "notes": ["The indices and the reflectance, at normal incidence, hold well below the gap and above the vibrations, and the polarisability is by Clausius and Mossotti's relation. A single permittivity is a mean over directions, and the single index and the reflectance follow from the mean electronic permittivity. The principal indices are listed lowest first, and the birefringence is their spread.", "Tensors have x along a and y in the plane of a and b, and a Born tensor is that of the atom at its site's listed position, with a row for each direction of the field.", "The listed frequencies are harmonic, at Γ and transverse, with each degenerate set given once. Stability away from Γ wasn't calculated.", "The remaining notes are on the crystal's structure and ground state.", "The gap in r²SCAN+rVV10 is typically 20 to 30% too narrow, by our tests."], "structure": {"origin_choice": 2, "cell": {"a": 3.632, "b": 4.054, "c": 8.655}, "sites": [["In", "2a", 0.25, 0.25, 0.1145], ["O", "2b", 0.25, 0.75, 0.0379], ["Br", "2b", 0.25, 0.75, 0.66]], "relaxed_in": "r²SCAN+rVV10", "starting_structure": "a calculated one from the Materials Project"}, "values": {"static_permittivity": 7.71, "electronic_permittivity": 3.85, "ionic_permittivity": 3.86, "refractive_index": 1.96, "principal_refractive_indices": [1.867, 1.94, 2.073], "birefringence": 0.206, "reflectance_below_the_gap": 0.106, "electronic_polarisability_Å3_per_formula_unit": 7.41, "static_permittivity_tensor": [[10.8, 0, 0], [0, 6.91, 0], [0, 0, 5.39]], "electronic_permittivity_tensor": [[4.3, 0, 0], [0, 3.49, 0], [0, 0, 3.76]], "born_charges_e": [{"site": "In", "mean": 3.22, "tensor": [[3.77, 0, 0], [0, 3.12, 0], [0, 0, 2.76]]}, {"site": "O", "mean": -2.18, "tensor": [[-2.15, 0, 0], [0, -2.66, 0], [0, 0, -1.72]]}, {"site": "Br", "mean": -1.04, "tensor": [[-1.63, 0, 0], [0, -0.46, 0], [0, 0, -1.04]]}], "infrared_active_frequencies_cm-1": [53, 115, 199, 279, 438, 484], "permittivity_that_each_adds": [0.56, 0.84, 0.23, 1.33, 0.31, 0.58], "other_optical_frequencies_cm-1": [50, 78, 130, 148, 158, 240, 336, 427, 631], "highest_polar_longitudinal_frequency_cm-1": 592}, "ground_state": {"method": "r²SCAN+rVV10", "program": "dft", "energy_above_hull_meV_per_atom": 0, "magnetic_order": "none"}, "notes_on_the_results": {"notes": ["Light that passes straight through the layers has indices of 1.867 and 2.073, which differ by 0.206.", "For a field straight across the layers the static permittivity is 5.39. Of the 3.86 that the ions add to the mean permittivity, 1.33 comes from the vibration at 279 cm⁻¹ (kinetic energy 86% O and 14% In), 0.84 from that at 115 cm⁻¹ (62% Br and 32% In) and 0.58 from that at 484 cm⁻¹ (88% O and 11% In). The lowest vibration that adds 0.1 or more is at 53 cm⁻¹ (62% Br and 34% In), and adds 0.56. The polar vibrations' mean frequency, weighted by what each adds and taken over inverse squares, is 115 cm⁻¹.", "The lowest optical vibration's kinetic energy is 100% Br, and the highest one's 97% O.", "The structure's symmetry forbids piezoelectricity."]}, "run_times": {"this_property": ["r²SCAN+rVV10 finite-difference Γ-point phonons with their ground state (6 atoms, 120 k-points): 60 s on 16 vCPUs (Intel Xeon).", "r²SCAN DFPT permittivity and Born charges with their ground state (6 atoms, 120 k-points, further k-points of its own for the field's response): 23 s on 4 vCPUs (AMD EPYC).", "Together these used 18 vCPU-minutes."]}}